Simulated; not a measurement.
{"formula": "CsRbKI3", "space_group": "P2_1/m", "property": "relaxed structure and formation energy", "method": {"name": "r²SCAN+rVV10", "program": "our DFT code"}, "notes": ["A learned potential took the relaxation's first steps, and DFT finished it. No distortion of lower symmetry was looked for, except any that an order of spins or orbitals brings, so the crystal may be unstable against one.", "The values with spin–orbit coupling rest on a further run, with no atom moved. All the others leave it out. In our tests on six compounds, our DFT code and VASP differed by 0.01 eV per atom on average in the coupling's effect on the formation energy.", "The hull is built from a list of measured and predicted phases of these elements, in the same method. Most of those were relaxed by a learned potential and then loosely by DFT, which in a few left the potential's cell as it was.", "A label such as I1 counts that element's sites, in the structure's order.", "The formation energy is relative to bcc Cs, bcc Rb, bcc K and solid I₂.", "Our list of phases has no other structure of this formula, so none was compared.", "The gap of a halide in r²SCAN+rVV10 is typically 25 to 35% too narrow, by our tests.", "With spin–orbit coupling a gap in r²SCAN+rVV10 is usually too narrow, so it needn't be nearer the real one than the gap without."], "structure": {"cell": {"a": 9.038, "b": 4.986, "c": 13.604, "beta": 102.91}, "sites": [["Cs", "2e", 0.1466, 0.25, 0.1918], ["Rb", "2e", 0.7355, 0.25, 0.4505], ["K", "2e", 0.3746, 0.25, 0.8594], ["I", "2e", 0.057, 0.25, 0.666], ["I", "2e", 0.552, 0.25, 0.6619], ["I", "2e", 0.7476, 0.25, 0.005]], "relaxed_in": "r²SCAN+rVV10", "before_relaxation": {"source": "a calculated one from the Alexandria database", "space_group": "P2_1/m", "cell": {"a": 9.146, "b": 5.2, "c": 13.861, "beta": 102.29}, "sites": [["Cs", "2e", 0.1494, 0.25, 0.1931], ["Rb", "2e", 0.7347, 0.25, 0.4493], ["K", "2e", 0.37, 0.25, 0.8613], ["I", "2e", 0.055, 0.25, 0.6662], ["I", "2e", 0.5486, 0.25, 0.6629], ["I", "2e", 0.7447, 0.25, 0.0051]]}}, "values": {"formation_energy_eV_per_atom": -1.693, "energy_above_hull_meV_per_atom": 43, "cohesive_energy_eV_per_atom": 2.84, "band_gap_eV": 4.02, "gap_is_direct": true, "least_direct_gap_eV": 4.02, "density_g_per_cm3": 3.55, "volume_Å3_per_atom": 49.8, "magnetic_order": "none", "formation_energy_with_spin_orbit_eV_per_atom": -1.679, "band_gap_with_spin_orbit_eV": 3.8, "least_direct_gap_with_spin_orbit_eV": 3.8, "dimensions_of_bonding": 3, "is_polar": false, "nearest_neighbours_Å": {"K–I": 3.42, "Rb–I": 3.63, "Cs–I": 3.87}, "neighbours": {"Cs": "7 I at 3.87 to 3.93 Å", "Rb": "6 I (1 at 3.63, 1 at 3.64 and 4 at 3.68 Å) [RbI₆ trigonal prism]", "K": "5 I (1 at 3.42, 3 at 3.43 and 1 at 3.51 Å)", "I1": "1 K at 3.43 Å, 3 Rb (1 at 3.64 and 2 at 3.68 Å) and 2 Cs at 3.87 Å", "I2": "1 K at 3.42 Å, 3 Rb (1 at 3.63 and 2 at 3.68 Å) and 2 Cs at 3.90 Å", "I3": "3 K (2 at 3.43 and 1 at 3.51 Å) and 3 Cs (1 at 3.92 and 2 at 3.93 Å)"}, "lowest_mixture_of_other_formulas": [{"formula": "CsI", "space_group": "Pm-3m", "share_of_atoms": 0.333, "formation_energy_eV_per_atom": -1.802, "structure_is_from": "the Materials Project"}, {"formula": "KI", "space_group": "Fm-3m", "share_of_atoms": 0.333, "formation_energy_eV_per_atom": -1.693, "structure_is_from": "the Materials Project"}, {"formula": "RbI", "space_group": "Fm-3m", "share_of_atoms": 0.333, "formation_energy_eV_per_atom": -1.71, "structure_is_from": "the Materials Project"}], "energy_above_that_mixture_meV_per_atom": 43}, "notes_on_the_results": {"notes": ["No moments survive from a start with parallel spins.", "The band gap is direct, at Γ."], "on_the_method": {"known_error": "On compounds with a large volume per atom in our tests, it missed measured formation enthalpies by 0.06 eV per atom and volumes by 1.7% on average. Its competing phases and elements may have used any of our builds. Put on one zero, their energies agreed within 0.13 meV per atom in nine of ten, but about one magnetic run in fifty ended in another state."}}, "run_times": {"relaxation_and_ground_state": ["The learned potential PET-MAD, first guess at the structure, which DFT may not use (12 atoms): 13 s on 4 vCPUs (AMD EPYC).", "Our DFT code, r²SCAN+rVV10 single point, 2 runs (12 atoms): 18 s (12 k-points) and 22 s (18 k-points, spin-polarised) on 4 vCPUs (Intel Xeon).", "Our DFT code, r²SCAN+rVV10 relaxation, 2 runs (12 atoms): 14 s (72 k-points, 2 steps) and 15 s (18 k-points, 6 steps) on 16 vCPUs (Intel Xeon).", "Our DFT code, r²SCAN+rVV10 single point with band energies (12 atoms, 18 k-points, bands at 61 k-points): 15 s on 16 vCPUs (Intel Xeon).", "Our DFT code, r²SCAN+rVV10 single point with band energies (12 atoms, 18 k-points, bands at 10 k-points): 17 s on 4 vCPUs (Intel Xeon).", "Our DFT code, r²SCAN+rVV10+SOC single point with band energies, 2 runs (12 atoms, 12 k-points): 16 s (with a search for the band edges over many further k-points) and 29 s (bands at 13 k-points) on 16 vCPUs (Intel Xeon).", "Together these used 28 vCPU-minutes."]}}